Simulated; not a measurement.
{"material": "amorphous Sr₀.₈Si₀.₂O₁.₂ on Si", "family": "amorphous insulators on silicon, germanium and other cubic channels", "design": {"channel": "Si", "host": "Sr", "guest": "Si", "share": 0.2, "nitrogen": 0}, "what": "one periodic stack of amorphous Sr₀.₈Si₀.₂O₁.₂ and Si(001), with two interfaces", "formula": "Sr40O76Si98", "method": "A stack is periodic, with two abrupt interfaces on Si(001), and has no native oxide, interlayer, hydrogen or fixed charge. The insulator has just enough extra anions to take the electrons of the faces' cut bonds. The insulator was melted and quenched between the faces by the learned potential PET-MAD, with every mass set to 25 u, under restraints that keep the channel whole, its back bonds free of anions, the anions apart and the film unpolarised. Then r²SCAN relaxed it for up to about eight steps at one k-point, with the channel's inner planes held, and lined up the two sides by the potentials at their atoms. The insulator's edges are medians over 6 cells of the glass alone, which PET-MAD quenched and r²SCAN relaxed. They are from PBE0 with 1/ε∞ of exact exchange, in one snapshot of PET-MAD's zero-point and 300 K vibrations. The channel's edges are HSE06's at r²SCAN's lattice, with the valence edge raised as spin–orbit coupling raises r²SCAN's. The code is our DFT code, but for the channel's lattice and spin–orbit shift and the glass's ε∞, which are VASP's.", "check_against_measurements": {"summary": "This method failed its check, against internal photoemission from one group on 12 channels and photoemission from seven groups on silicon. Between channels, a change in the insulator's conduction edge over the channel's valence edge was 0.68 eV off (root mean square), where 0.5 was allowed and predicting no change gives 0.70. A change of insulator was 0.69 eV off for electrons, against 0.64, and 0.87 for holes, against 0.92. Without silica, both were about twice as far off as predicting no change. Against internal photoemission, the conduction edges of insulators other than silica lay 0.5 eV too low on silicon, on average, and 0.5 eV too high on germanium. Barriers for holes were 0.7 eV too high on average, and Al₂O₃'s and HfO₂'s on silicon 0.9 to 2.3 eV too high. Nine of the alloy channels weren't compared, SiGe among them. The channel's gap, which the barrier for electrons subtracts, is unchecked, as are the density, the permittivity and the bonds.", "properties": {}}, "caveats": ["The potential feels no long-range field, and it sets where the ions near the interface end up, and so the interface's dipole. Melting eight pairs again in r²SCAN moved their mean barriers by up to 0.7 eV, and the standard errors leave that out.", "A stack has a gap if r²SCAN gives it over 0.3 eV at its one k-point. The others are averaged in, and the mean is unsound if they are the majority.", "By our own rule, a cell is partly crystallised if its cations' strongest Bragg peak is over half a perfect crystal's. Glassy ones have 0.15 to 0.4 of it, and some lie between.", "The hybrid's gaps of these glasses can miss those of real films by about 2 eV either way. Silica's is 9.9 eV against a measured 8.9 (Afanas'ev and Stesmans, 2000)."], "this_stack": {"electron_barrier_ev": 1.414, "hole_barrier_ev": 2.556, "r2scan_gap_at_one_k_point_ev": 1.159}, "mean_of_all_stacks": {"electron_barrier_ev": 1.346, "hole_barrier_ev": 2.625, "percent_with_a_gap": 90.0}, "partly_crystallised": false, "strongest_bragg_peak_of_the_cations": 0.226, "mean_atom_of_the_channel_faces": {"bonds_to_insulator_anions": 2.0, "bonds_to_insulator_cations": 0.0, "bonds_along_the_face": 0.0, "share_with_under_four_bonds": 0.0}, "largest_force_left_ev_angstrom": 0.228, "quench_ps": 13.8, "structure_from_learned_potential": {"lattice_angstrom": [[10.88, 0.0, 0.0], [0.0, 10.88, 0.0], [0.0, 0.0, 33.427]], "sites_fractional": [["Si", 0.0152, 0.0227, 0.4002], ["Si", 0.2235, 0.233, 0.4096], ["Si", 0.0273, 0.5128, 0.4014], ["Si", 0.2304, 0.7346, 0.4109], ["Si", 0.5236, 0.025, 0.4167], ["Si", 0.7339, 0.2357, 0.4098], ["Si", 0.5283, 0.536, 0.4101], ["Si", 0.7441, 0.734, 0.4084], ["Si", 0.1334, 0.3715, 0.3628], ["Si", 0.3786, 0.1254, 0.3727], ["Si", 0.1295, 0.874, 0.3667], ["Si", 0.3807, 0.6356, 0.3692], ["Si", 0.6249, 0.3802, 0.3702], ["Si", 0.8701, 0.1331, 0.3644], ["Si", 0.6277, 0.8821, 0.3715], ["Si", 0.8782, 0.625, 0.366], ["Si", 0.9997, 0.2528, 0.3241], ["Si", 0.2562, 0.0026, 0.3275], ["Si", 0.0011, 0.7528, 0.3255], ["Si", 0.2595, 0.5047, 0.3259], ["Si", 0.4983, 0.2526, 0.3286], ["Si", 0.7494, 0.999, 0.3262], ["Si", 0.5042, 0.7573, 0.3274], ["Si", 0.7498, 0.4988, 0.3265], ["Si", 0.125, 0.125, 0.2848], ["Si", 0.375, 0.375, 0.2848], ["Si", 0.125, 0.625, 0.2848], ["Si", 0.375, 0.875, 0.2848], ["Si", 0.625, 0.125, 0.2848], ["Si", 0.875, 0.375, 0.2848], ["Si", 0.625, 0.625, 0.2848], ["Si", 0.875, 0.875, 0.2848], ["Si", 0.0, 0.0, 0.2441], ["Si", 0.25, 0.25, 0.2441], ["Si", 0.0, 0.5, 0.2441], ["Si", 0.25, 0.75, 0.2441], ["Si", 0.5, 0.0, 0.2441], ["Si", 0.75, 0.25, 0.2441], ["Si", 0.5, 0.5, 0.2441], ["Si", 0.75, 0.75, 0.2441], ["Si", 0.125, 0.375, 0.2034], ["Si", 0.375, 0.125, 0.2034], ["Si", 0.125, 0.875, 0.2034], ["Si", 0.375, 0.625, 0.2034], ["Si", 0.625, 0.375, 0.2034], ["Si", 0.875, 0.125, 0.2034], ["Si", 0.625, 0.875, 0.2034], ["Si", 0.875, 0.625, 0.2034], ["Si", 0.0, 0.25, 0.1627], ["Si", 0.25, 0.0, 0.1627], ["Si", 0.0, 0.75, 0.1627], ["Si", 0.25, 0.5, 0.1627], ["Si", 0.5, 0.25, 0.1627], ["Si", 0.75, 0.0, 0.1627], ["Si", 0.5, 0.75, 0.1627], ["Si", 0.75, 0.5, 0.1627], ["Si", 0.125, 0.125, 0.122], ["Si", 0.375, 0.375, 0.122], ["Si", 0.125, 0.625, 0.122], ["Si", 0.375, 0.875, 0.122], ["Si", 0.625, 0.125, 0.122], ["Si", 0.875, 0.375, 0.122], ["Si", 0.625, 0.625, 0.122], ["Si", 0.875, 0.875, 0.122], ["Si", 0.0033, 0.9972, 0.0817], ["Si", 0.2558, 0.2461, 0.082], ["Si", 0.0022, 0.4991, 0.0807], ["Si", 0.2516, 0.7463, 0.0797], ["Si", 0.5033, 0.9969, 0.0802], ["Si", 0.7497, 0.2476, 0.0801], ["Si", 0.4988, 0.4961, 0.0799], ["Si", 0.7532, 0.747, 0.0822], ["Si", 0.1332, 0.3731, 0.0424], ["Si", 0.3753, 0.1182, 0.0392], ["Si", 0.1263, 0.8728, 0.0396], ["Si", 0.37, 0.6157, 0.0375], ["Si", 0.6221, 0.3672, 0.0375], ["Si", 0.8776, 0.1197, 0.0409], ["Si", 0.6294, 0.8675, 0.0407], ["Si", 0.8785, 0.6263, 0.0402], ["Si", 0.0273, 0.2302, 0.0044], ["Si", 0.2334, 0.0117, 0.9976], ["Si", 0.9847, 0.7693, 0.9982], ["Si", 0.2617, 0.4708, 0.9942], ["Si", 0.4715, 0.2593, 0.9958], ["Si", 0.7731, 0.9739, 0.0006], ["Si", 0.5205, 0.7219, 0.0014], ["Si", 0.7349, 0.5171, 0.0019], ["O", 0.0285, 0.3882, 0.762], ["Sr", 0.8133, 0.907, 0.7577], ["O", 0.044, 0.7237, 0.9568], ["O", 0.638, 0.7973, 0.8762], ["O", 0.5287, 0.3383, 0.7331], ["Sr", 0.219, 0.9965, 0.6117], ["O", 0.5677, 0.5831, 0.7377], ["Sr", 0.7771, 0.2464, 0.9448], ["O", 0.9452, 0.9802, 0.4413], ["O", 0.1614, 0.0569, 0.6902], ["Sr", 0.2081, 0.5057, 0.4781], ["O", 0.6184, 0.3514, 0.9023], ["O", 0.9898, 0.301, 0.9644], ["O", 0.0388, 0.4855, 0.5257], ["Sr", 0.8304, 0.505, 0.4887], ["Sr", 0.4228, 0.7174, 0.5782], ["Sr", 0.8811, 0.8669, 0.6586], ["O", 0.7567, 0.66, 0.6248], ["O", 0.2044, 0.7833, 0.5822], ["Sr", 0.4599, 0.3455, 0.6438], ["O", 0.5597, 0.1246, 0.8778], ["O", 0.3333, 0.1083, 0.7749], ["Sr", 0.4993, 0.2294, 0.8043], ["Sr", 0.0378, 0.3231, 0.5724], ["O", 0.2645, 0.4398, 0.7861], ["O", 0.2347, 0.2932, 0.4532], ["Si", 0.7716, 0.7546, 0.858], ["Sr", 0.6596, 0.4686, 0.5807], ["Sr", 0.3495, 0.2248, 0.5494], ["O", 0.1655, 0.8189, 0.8724], ["Sr", 0.6784, 0.1997, 0.5079], ["O", 0.4831, 0.9729, 0.4597], ["Sr", 0.5307, 0.9563, 0.9287], ["O", 0.9219, 0.099, 0.7067], ["Si", 0.1681, 0.3628, 0.6503], ["O", 0.6226, 0.4257, 0.5087], ["O", 0.4947, 0.5494, 0.6199], ["O", 0.9992, 0.0726, 0.6303], ["Sr", 0.2016, 0.2369, 0.9256], ["O", 0.6422, 0.6311, 0.426], ["O", 0.391, 0.9999, 0.5661], ["O", 0.7763, 0.6539, 0.5455], ["O", 0.6254, 0.4355, 0.7991], ["O", 0.0345, 0.734, 0.6802], ["O", 0.1314, 0.618, 0.4142], ["O", 0.8745, 0.8601, 0.8673], ["Sr", 0.2744, 0.7246, 0.9248], ["Sr", 0.0582, 0.1546, 0.7711], ["Si", 0.4927, 0.4966, 0.5012], ["O", 0.7619, 0.7516, 0.8086], ["Sr", 0.3461, 0.5912, 0.7357], ["O", 0.28, 0.9699, 0.9539], ["Sr", 0.0278, 0.748, 0.8231], ["O", 0.8963, 0.1318, 0.8975], ["Si", 0.7534, 0.7442, 0.5843], ["O", 0.6919, 0.8754, 0.6992], ["O", 0.7959, 0.2838, 0.4505], ["O", 0.9986, 0.8477, 0.5042], ["O", 0.786, 0.9706, 0.5008], ["O", 0.4751, 0.7642, 0.9579], ["O", 0.6283, 0.1347, 0.4255], ["O", 0.559, 0.2488, 0.5849], ["Sr", 0.9357, 0.0318, 0.5573], ["Sr", 0.1701, 0.8431, 0.7266], ["O", 0.7859, 0.4729, 0.9594], ["O", 0.2652, 0.4244, 0.6814], ["Sr", 0.2406, 0.9305, 0.5078], ["O", 0.3763, 0.4302, 0.5217], ["O", 0.0804, 0.4677, 0.631], ["O", 0.4127, 0.6127, 0.8756], ["O", 0.1272, 0.1215, 0.9877], ["Si", 0.6224, 0.4483, 0.7501], ["Sr", 0.6025, 0.5796, 0.912], ["Sr", 0.0182, 0.688, 0.5562], ["O", 0.3648, 0.3608, 0.9842], ["Sr", 0.4846, 0.9371, 0.7309], ["O", 0.138, 0.1194, 0.5392], ["O", 0.0694, 0.53, 0.8249], ["O", 0.8079, 0.7789, 0.4524], ["Sr", 0.2682, 0.466, 0.859], ["O", 0.8124, 0.6172, 0.8741], ["O", 0.9933, 0.4505, 0.4433], ["Si", 0.1226, 0.489, 0.781], ["O", 0.7604, 0.4224, 0.7317], ["O", 0.2621, 0.7677, 0.4562], ["O", 0.1198, 0.6115, 0.752], ["Sr", 0.3282, 0.2148, 0.7157], ["O", 0.625, 0.6162, 0.99], ["O", 0.1155, 0.1236, 0.4184], ["Sr", 0.9616, 0.5196, 0.7026], ["O", 0.8829, 0.8779, 0.9854], ["Sr", 0.0087, 0.241, 0.4763], ["Sr", 0.8538, 0.4314, 0.8156], ["Sr", 0.2548, 0.9549, 0.8223], ["O", 0.0683, 0.273, 0.6749], ["O", 0.3691, 0.7974, 0.7777], ["O", 0.0493, 0.9299, 0.7802], ["Sr", 0.6082, 0.8247, 0.4999], ["O", 0.7091, 0.0337, 0.9622], ["O", 0.8674, 0.24, 0.5375], ["O", 0.625, 0.8234, 0.58], ["Sr", 0.9779, 0.5156, 0.9268], ["O", 0.207, 0.502, 0.9502], ["O", 0.8689, 0.8404, 0.5877], ["Sr", 0.0255, 0.9352, 0.9126], ["O", 0.3629, 0.7673, 0.6831], ["O", 0.4967, 0.1236, 0.6771], ["O", 0.4617, 0.4949, 0.4518], ["Sr", 0.5243, 0.6842, 0.8156], ["O", 0.0347, 0.3373, 0.8827], ["O", 0.4998, 0.199, 0.9508], ["O", 0.5004, 0.6384, 0.5161], ["O", 0.6637, 0.0714, 0.777], ["O", 0.3812, 0.2874, 0.8843], ["O", 0.2428, 0.2802, 0.6173], ["Si", 0.514, 0.2484, 0.9016], ["Sr", 0.5862, 0.6891, 0.6723], ["Sr", 0.2072, 0.659, 0.6442], ["O", 0.9158, 0.2088, 0.8246], ["Si", 0.9923, 0.2011, 0.8671], ["O", 0.1165, 0.1154, 0.8655], ["Sr", 0.5584, 0.0393, 0.6111], ["Si", 0.034, 0.1221, 0.675], ["Sr", 0.7518, 0.0471, 0.8468], ["Sr", 0.6961, 0.1835, 0.7154], ["Si", 0.8874, 0.8924, 0.4761]]}, "structure_after_r2scan": {"lattice_angstrom": [[10.88, 0.0, 0.0], [0.0, 10.88, 0.0], [0.0, 0.0, 33.427]], "sites_fractional": [["Si", 0.0113, 0.0242, 0.3989], ["Si", 0.2211, 0.2352, 0.4074], ["Si", 0.0235, 0.5127, 0.4019], ["Si", 0.2259, 0.7355, 0.4119], ["Si", 0.5242, 0.023, 0.4142], ["Si", 0.7326, 0.2363, 0.4069], ["Si", 0.5239, 0.5368, 0.4093], ["Si", 0.7405, 0.7339, 0.4067], ["Si", 0.1301, 0.3742, 0.3622], ["Si", 0.3769, 0.125, 0.372], ["Si", 0.1257, 0.8729, 0.367], ["Si", 0.3768, 0.6379, 0.3693], ["Si", 0.6225, 0.3825, 0.3693], ["Si", 0.869, 0.134, 0.3625], ["Si", 0.6266, 0.8812, 0.3698], ["Si", 0.876, 0.6239, 0.3658], ["Si", 0.0004, 0.2536, 0.3233], ["Si", 0.254, 0.0015, 0.3274], ["Si", 0.9999, 0.7514, 0.3254], ["Si", 0.2583, 0.5054, 0.3258], ["Si", 0.4976, 0.2517, 0.328], ["Si", 0.7489, 0.9985, 0.3251], ["Si", 0.5027, 0.7557, 0.3268], ["Si", 0.749, 0.4987, 0.3258], ["Si", 0.125, 0.125, 0.2848], ["Si", 0.375, 0.375, 0.2848], ["Si", 0.125, 0.625, 0.2848], ["Si", 0.375, 0.875, 0.2848], ["Si", 0.625, 0.125, 0.2848], ["Si", 0.875, 0.375, 0.2848], ["Si", 0.625, 0.625, 0.2848], ["Si", 0.875, 0.875, 0.2848], ["Si", 0.0, 0.0, 0.2441], ["Si", 0.25, 0.25, 0.2441], ["Si", 0.0, 0.5, 0.2441], ["Si", 0.25, 0.75, 0.2441], ["Si", 0.5, 0.0, 0.2441], ["Si", 0.75, 0.25, 0.2441], ["Si", 0.5, 0.5, 0.2441], ["Si", 0.75, 0.75, 0.2441], ["Si", 0.125, 0.375, 0.2034], ["Si", 0.375, 0.125, 0.2034], ["Si", 0.125, 0.875, 0.2034], ["Si", 0.375, 0.625, 0.2034], ["Si", 0.625, 0.375, 0.2034], ["Si", 0.875, 0.125, 0.2034], ["Si", 0.625, 0.875, 0.2034], ["Si", 0.875, 0.625, 0.2034], ["Si", 0.0, 0.25, 0.1627], ["Si", 0.25, 0.0, 0.1627], ["Si", 0.0, 0.75, 0.1627], ["Si", 0.25, 0.5, 0.1627], ["Si", 0.5, 0.25, 0.1627], ["Si", 0.75, 0.0, 0.1627], ["Si", 0.5, 0.75, 0.1627], ["Si", 0.75, 0.5, 0.1627], ["Si", 0.125, 0.125, 0.122], ["Si", 0.375, 0.375, 0.122], ["Si", 0.125, 0.625, 0.122], ["Si", 0.375, 0.875, 0.122], ["Si", 0.625, 0.125, 0.122], ["Si", 0.875, 0.375, 0.122], ["Si", 0.625, 0.625, 0.122], ["Si", 0.875, 0.875, 0.122], ["Si", 0.0025, 0.9976, 0.0818], ["Si", 0.256, 0.2465, 0.0821], ["Si", 0.0007, 0.5001, 0.0809], ["Si", 0.2502, 0.7477, 0.0801], ["Si", 0.5025, 0.9976, 0.0801], ["Si", 0.7487, 0.2487, 0.0804], ["Si", 0.4982, 0.4968, 0.0803], ["Si", 0.7516, 0.7474, 0.0818], ["Si", 0.1309, 0.3724, 0.0432], ["Si", 0.3755, 0.12, 0.0386], ["Si", 0.1252, 0.8732, 0.0396], ["Si", 0.3679, 0.6165, 0.0386], ["Si", 0.6215, 0.3693, 0.0378], ["Si", 0.8735, 0.1186, 0.0416], ["Si", 0.6249, 0.8667, 0.0403], ["Si", 0.8758, 0.625, 0.0395], ["Si", 0.0227, 0.2299, 0.0058], ["Si", 0.2308, 0.015, 0.9979], ["Si", 0.9818, 0.7702, 0.9987], ["Si", 0.2608, 0.4714, 0.9963], ["Si", 0.4723, 0.2641, 0.996], ["Si", 0.7692, 0.9731, 0.0008], ["Si", 0.5142, 0.7217, 0.0007], ["Si", 0.729, 0.5193, 0.0008], ["O", 0.9678, 0.398, 0.7632], ["Sr", 0.7823, 0.91, 0.7544], ["O", 0.0399, 0.7256, 0.9567], ["O", 0.6083, 0.8029, 0.8782], ["O", 0.4887, 0.3393, 0.7311], ["Sr", 0.2168, 0.9553, 0.6264], ["O", 0.5266, 0.5833, 0.742], ["Sr", 0.7694, 0.2458, 0.9465], ["O", 0.94, 0.9921, 0.4411], ["O", 0.1336, 0.0423, 0.6958], ["Sr", 0.1975, 0.5046, 0.4791], ["O", 0.6223, 0.3514, 0.896], ["O", 0.9815, 0.3032, 0.9665], ["O", 0.0285, 0.4905, 0.5271], ["Sr", 0.8231, 0.4788, 0.4916], ["Sr", 0.4003, 0.7114, 0.5767], ["Sr", 0.847, 0.8654, 0.6557], ["O", 0.7236, 0.6696, 0.623], ["O", 0.1802, 0.7715, 0.5821], ["Sr", 0.4279, 0.3444, 0.6466], ["O", 0.5561, 0.1238, 0.8775], ["O", 0.3453, 0.0937, 0.7746], ["Sr", 0.505, 0.2184, 0.8035], ["Sr", 0.0178, 0.3271, 0.5715], ["O", 0.2121, 0.4246, 0.7819], ["O", 0.2284, 0.296, 0.4509], ["Si", 0.7397, 0.7627, 0.8582], ["Sr", 0.6272, 0.463, 0.58], ["Sr", 0.3201, 0.2211, 0.5535], ["O", 0.1475, 0.822, 0.8716], ["Sr", 0.6653, 0.1872, 0.5014], ["O", 0.4907, 0.9727, 0.458], ["Sr", 0.5214, 0.958, 0.9295], ["O", 0.8891, 0.0868, 0.7022], ["Si", 0.1339, 0.358, 0.6536], ["O", 0.6087, 0.4123, 0.5079], ["O", 0.4636, 0.5481, 0.6211], ["O", 0.9941, 0.0602, 0.6299], ["Sr", 0.2057, 0.2336, 0.9275], ["O", 0.6354, 0.6354, 0.4255], ["O", 0.3544, 0.9989, 0.5716], ["O", 0.757, 0.6513, 0.5439], ["O", 0.6326, 0.4138, 0.7896], ["O", 0.9988, 0.7319, 0.6788], ["O", 0.1283, 0.6175, 0.4148], ["O", 0.8509, 0.8565, 0.8708], ["Sr", 0.2635, 0.7234, 0.9228], ["Sr", 0.9955, 0.1634, 0.7666], ["Si", 0.4804, 0.4846, 0.5], ["O", 0.7244, 0.7779, 0.8092], ["Sr", 0.3054, 0.5819, 0.7369], ["O", 0.2787, 0.9794, 0.9535], ["Sr", 0.0012, 0.7498, 0.825], ["O", 0.8943, 0.1325, 0.9005], ["Si", 0.7268, 0.7469, 0.581], ["O", 0.653, 0.8765, 0.6967], ["O", 0.792, 0.2807, 0.4485], ["O", 0.9869, 0.8573, 0.5034], ["O", 0.7727, 0.9736, 0.4986], ["O", 0.4623, 0.7616, 0.9575], ["O", 0.6277, 0.1342, 0.4216], ["O", 0.5306, 0.2501, 0.5899], ["Sr", 0.9219, 0.0371, 0.5566], ["Sr", 0.1295, 0.8326, 0.7288], ["O", 0.7767, 0.473, 0.9579], ["O", 0.2303, 0.4283, 0.6829], ["Sr", 0.2151, 0.9305, 0.5124], ["O", 0.3639, 0.4169, 0.5199], ["O", 0.0337, 0.4548, 0.6362], ["O", 0.3906, 0.6053, 0.8711], ["O", 0.1217, 0.122, 0.9882], ["Si", 0.5915, 0.4467, 0.7438], ["Sr", 0.5818, 0.5778, 0.9106], ["Sr", 0.9918, 0.6938, 0.5528], ["O", 0.3645, 0.364, 0.984], ["Sr", 0.4372, 0.9309, 0.7243], ["O", 0.1138, 0.1325, 0.5318], ["O", 0.0383, 0.5298, 0.8264], ["O", 0.8048, 0.7858, 0.4494], ["Sr", 0.2443, 0.4538, 0.8551], ["O", 0.7736, 0.6195, 0.8689], ["O", 0.9877, 0.4504, 0.4437], ["Si", 0.0747, 0.488, 0.7809], ["O", 0.7037, 0.4347, 0.7108], ["O", 0.2552, 0.7716, 0.4572], ["O", 0.0789, 0.6125, 0.753], ["Sr", 0.2948, 0.2169, 0.7212], ["O", 0.6198, 0.6184, 0.9882], ["O", 0.1145, 0.1242, 0.4151], ["Sr", 0.917, 0.5236, 0.7007], ["O", 0.8804, 0.8788, 0.9853], ["Sr", 0.0072, 0.2307, 0.4741], ["Sr", 0.8235, 0.4295, 0.8266], ["Sr", 0.2249, 0.9651, 0.8208], ["O", 0.0521, 0.2571, 0.6803], ["O", 0.3266, 0.7906, 0.7738], ["O", 0.0138, 0.9379, 0.7818], ["Sr", 0.5995, 0.8073, 0.4952], ["O", 0.7046, 0.0322, 0.9623], ["O", 0.848, 0.2473, 0.5352], ["O", 0.5988, 0.824, 0.5734], ["Sr", 0.9798, 0.5102, 0.9328], ["O", 0.2033, 0.5063, 0.953], ["O", 0.8411, 0.8451, 0.5848], ["Sr", 0.0107, 0.9339, 0.9146], ["O", 0.3169, 0.7855, 0.6761], ["O", 0.4558, 0.1175, 0.6767], ["O", 0.4554, 0.4918, 0.4504], ["Sr", 0.4923, 0.6996, 0.8139], ["O", 0.0345, 0.3394, 0.886], ["O", 0.5077, 0.2112, 0.9503], ["O", 0.487, 0.6245, 0.5169], ["O", 0.6749, 0.0908, 0.7766], ["O", 0.3796, 0.2901, 0.8843], ["O", 0.2109, 0.2882, 0.6185], ["Si", 0.5145, 0.2513, 0.8999], ["Sr", 0.5616, 0.6771, 0.673], ["Sr", 0.1705, 0.6456, 0.6429], ["O", 0.9099, 0.2145, 0.8293], ["Si", 0.9905, 0.2032, 0.8705], ["O", 0.1142, 0.1177, 0.8685], ["Sr", 0.5316, 0.0383, 0.6106], ["Si", 0.0138, 0.108, 0.6753], ["Sr", 0.7518, 0.0508, 0.8473], ["Sr", 0.6594, 0.1807, 0.7106], ["Si", 0.8773, 0.9003, 0.4742]]}, "definitions": "The barrier for holes is the channel's valence edge less the insulator's, and that for electrons is the insulator's conduction edge less the channel's. By our own rule, the glass's valence edge passes over one filled level for every 20 anions, which in oxides usually puts it 0.2 to 0.7 eV under the highest, and with nitrogen can put it further. Its conduction edge passes over up to as many empty levels that are spread over fewer than ten atoms.", "run_times": ["r²SCAN and HSE06 on the channel's crystal in our DFT code (8 atoms): 26 s on 16 vCPUs (Intel Xeon).", "melt, quench and vibrations of the glass with PET-MAD, 6 runs (99 atoms): 1,245 to 2,985 s each on 4 vCPUs (AMD EPYC).", "r²SCAN relaxation of the glass in our DFT code, 6 runs (99 atoms): 154 to 745 s each on 16 vCPUs (AMD EPYC, Intel Xeon).", "levels of the glass in our DFT code, once with HSE06 and twice with dielectric-dependent PBE0, 6 runs (99 atoms): 181 to 401 s each on 16 vCPUs (AMD EPYC, Intel Xeon).", "melt and quench of the insulator on the channel with PET-MAD, 10 runs (214 atoms): 518 to 1,277 s each on 16 vCPUs (AMD EPYC, Intel Xeon).", "r²SCAN relaxation of the stack in our DFT code, 10 runs (214 atoms): 143 to 345 s each on 16 vCPUs (AMD EPYC, Intel Xeon)."]}